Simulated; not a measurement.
{"formula": "Ag2Mg2AsO6", "space_group": "C2/m", "property": "electric field gradients and quadrupole couplings", "method": {"name": "r²SCAN", "program": "dft", "known_error": "In our tests on 74 crystals, none a known magnet or with a U, 83 quadrupole couplings lay typically 10% from the measured ones, but small ones can be far off, and in four salts with nearly degenerate d orbitals Fe's Mössbauer splittings were mostly 1.6 to 3 times too large."}, "notes": ["The gradients are for atoms at rest. Vzz is the tensor's principal value of largest size. A coupling is the size of eQVzz/h, for the isotope's tabulated quadrupole moment Q (Stone, IAEA, INDC(NDS)-0833, 2021). A site's number counts its element's sites in the structure's order.", "The gradients are those of the magnetic state, whose order, uneven filling of the orbitals or slight distortion can give a site a gradient or an asymmetry that the structure's symmetry forbids. Where it makes a site's atoms differ, the largest is given. An NQR line leaves out the hyperfine field of that order, which would split it.", "The remaining notes are on the crystal's structure and ground state.", "Without a U, r²SCAN can turn an insulating oxide or halide with moments into a metal.", "r²SCAN can give a metal moments that are too large, or that the real one lacks, and can choose the wrong order."], "caution": "Some of these results are doubtful; see the notes after them.", "values": {"sites": {"Ag": {"Vzz_1e21_V_per_m2": -12.3, "asymmetry": 0.29}, "Mg": {"Vzz_1e21_V_per_m2": 1.09, "asymmetry": 0.11, "isotope": "25Mg", "quadrupole_coupling_size_MHz": 5.26, "highest_NQR_line_MHz": 1.58}, "As": {"Vzz_1e21_V_per_m2": -8.18, "asymmetry": 0.22, "Vzz_axis": "towards a neighbouring O", "isotope": "75As", "quadrupole_coupling_size_MHz": 61.5, "highest_NQR_line_MHz": 31.0}, "O1": {"Vzz_1e21_V_per_m2": 9.55, "asymmetry": 0.15, "isotope": "17O", "quadrupole_coupling_size_MHz": 5.91, "highest_NQR_line_MHz": 1.77}, "O2": {"Vzz_1e21_V_per_m2": -8.87, "asymmetry": 0.98, "isotope": "17O", "quadrupole_coupling_size_MHz": 5.49, "highest_NQR_line_MHz": 1.46}}}, "structure": {"cell": {"a": 5.161, "b": 8.991, "c": 5.766, "beta": 93.48}, "sites": [["Ag", "4g", 0, 0.1577, 0], ["Mg", "4h", 0, 0.3367, 0.5], ["As", "2c", 0, 0, 0.5], ["O", "4i", 0.2788, 0, 0.3274], ["O", "8j", 0.1612, 0.1525, 0.6767]], "relaxed_in": "r²SCAN", "starting_structure": "a calculated one from the Alexandria database"}, "ground_state": {"method": "r²SCAN", "program": "dft", "energy_above_hull_meV_per_atom": 88, "magnetic_order": "ferromagnetic", "kind_of_order_is_decided_in_this_method": false}, "notes_on_the_results": {"notes": ["By Löwdin's projections, As's p orbital along the axis of Vzz holds 0.69 electrons, and the two across it 0.68 each on average. These counts move charge from anions to cations, so they compare only between sites with like neighbours, and to about 0.03 electron. In our tests an imbalance of under 0.2 electron followed the gradient poorly.", "At Ag, Mg, O1 and O2, a coarser mesh of k-points may change the gradient by up to a quarter, or by 0.04 × 10²¹ V/m² where it is small.", "Where the asymmetry is near 1, Vzz's sign and axis say little.", "The remaining notes are on the crystal's structure and ground state.", "The magnetic order is undecided, since a rougher run with opposed spins, which are slight within the atomic spheres, ended near or below parallel spins and wasn't followed up.", "The ground state's Fermi level lies about 0.5 eV below a gap of about 1.9 eV, with 1 hole between them for every 11 atoms."]}, "run_times": {"this_property": ["r²SCAN single point with electric field gradients, 2 runs (11 atoms, spin-polarised): 36 s (720 k-points) and 68 s (1,440 k-points) on 16 vCPUs (AMD EPYC).", "r²SCAN single point (11 atoms, 720 k-points, spin-polarised): 48 s on 16 vCPUs (AMD EPYC).", "Together these used 41 vCPU-minutes."]}}